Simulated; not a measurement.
{"formula": "Pb2Np3S8", "space_group": "C2/m", "property": "orbital make-up of the electronic states", "method": {"name": "r²SCAN+rVV10, with Löwdin's projections of the states", "program": "our DFT code", "known_error": "In our tests on 61 crystals, our DFT code and VASP agreed within 0.05 eV on a centre and 1 point on a share nine times in ten, but another choice of orbitals often changes a share by 10 to 60% of itself, and typically moves a centre by 0.1 eV, or by 0.3 for an early metal's d and 0.7 for a metal's p."}, "notes": ["Our DFT code projects the states on free atoms' orbitals, made orthogonal by Löwdin's method, and our own script averages over energy, so counts and shares are approximate.", "A shell's centre is the mean energy of the middle 80% of its filled states, over all its element's atoms, and its marks are the means around their 10% and 90% points. Its count includes its share of the bonds, so a formally empty shell has one too.", "Energies are from the valence-band top, and states are counted down to −12 eV, or −17 for Pb 6s, Pb 6p, Np 6d and S 3p. A shell may have gaps between its marks, so its centre is a mean and needn't be a level. Weight in a distant band can pull a mark far out, and the centre too.", "In reality the 5f states of Np are much changed by spin–orbit coupling and by correlation, which are left out, so their figures are only a rough guide.", "The shares of the highest filled and the lowest empty state are means over any states that are degenerate with them. Those within 0.3 eV can differ, since a flatter band nearby can outweigh that state.", "The rest of the states lies in shells that aren't named, such as most elements' outer s, or in no orbital, as between the atoms. Most metals' empty p shells aren't projected on, so their neighbours' counts and shares take in part of that weight.", "The d shell of Np is wide enough to take in part of the neighbours' states, so its weight in the filled states can be too high.", "These states are calculated without spin–orbit coupling, which would split Pb 6p.", "The remaining notes are on the crystal's structure and ground state.", "A partly filled 5f shell has several states in r²SCAN, and a calculation can end in one that is up to 0.1 eV per atom above the lowest, with another gap and another ranking of the magnetic orders.", "The ground state's moments on neptunium are the spins alone, without the orbital moments that spin–orbit coupling brings. The real moments on neptunium, and their order, may be quite different, or they may vanish.", "r²SCAN puts the filled 5f levels of neptunium too high and the empty ones too low, so the real gap may be much wider than r²SCAN's.", "r²SCAN+rVV10 can choose the wrong magnetic order, or give one to a crystal that really has none."], "structure": {"cell": {"a": 14.085, "b": 8.028, "c": 6.882, "beta": 109.22}, "sites": [["Pb", "4i", 0.2691, 0, 0.841], ["Np", "2a", 0, 0, 0], ["Np", "4h", 0, 0.2582, 0.5], ["S", "4i", 0.1071, 0, 0.4088], ["S", "4i", 0.3846, 0, 0.5536], ["S", "8j", 0.1139, 0.2294, 0.9004]], "relaxed_in": "r²SCAN+rVV10", "starting_structure": "a calculated one from the Alexandria database"}, "values": {"filled_shells": {"Pb 6s": {"electrons_per_atom": 1.9, "centre_eV": -7.01, "lower_mark_eV": -9.2, "upper_mark_eV": -1.5}, "Pb 6p": {"electrons_per_atom": 1.4, "centre_eV": null, "lower_mark_eV": null, "upper_mark_eV": -1.7}, "Np 6d": {"electrons_per_atom": 2.3, "centre_eV": null, "lower_mark_eV": null, "upper_mark_eV": -1.6}, "Np 5f": {"electrons_per_atom": 3.9, "centre_eV": -0.93, "lower_mark_eV": -2.1, "upper_mark_eV": -0.3}, "S 3p": {"electrons_per_atom": 4.5, "centre_eV": -2.27, "lower_mark_eV": -3.6, "upper_mark_eV": -1.0}}, "shares_within_0.3_eV_of_the_valence_band_top_percent": {"Np 5f": 57, "S 3p": 36, "Np 6d": 3, "Pb 6s": 2, "Pb 6p": 1, "the rest": 2}, "shares_within_0.3_eV_of_the_conduction_band_bottom_percent": {"Np 5f": 84, "S 3p": 7, "Np 6d": 5, "Pb 6p": 2, "the rest": 2}, "shares_of_the_highest_filled_state_percent": {"Np 5f": 53, "S 3p": 41, "Pb 6s": 3, "Np 6d": 1, "Pb 6p": 1, "the rest": 2}, "shares_of_the_lowest_empty_state_percent": {"Np 5f": 88, "Np 6d": 5, "S 3p": 3, "Pb 6p": 1, "the rest": 2}}, "ground_state": {"method": "r²SCAN+rVV10", "program": "our DFT code", "energy_above_hull_meV_per_atom": 95, "magnetic_order": "antiferromagnetic"}, "notes_on_the_results": {"notes": ["Part of Pb 6p lies far down, among the s bands, which pull its lower mark down to −11.9 eV, and can pull its centre too, which comes out at −3.98 eV, so neither is given as a value.", "Part of Np 6d lies far down, among the s bands, which pull its lower mark down to −12.2 eV, and can pull its centre too, which comes out at −4.26 eV, so neither is given as a value."]}, "run_times": {"this_property": ["Our DFT code, r²SCAN+rVV10 single point with density of states (26 atoms, 48 k-points, 336-point k-mesh for the density of states, spin-polarised): 19 min on 32 vCPUs (Intel Xeon)."]}}